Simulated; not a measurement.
{"formula": "K5PdO2I", "space_group": "P4/mmm", "property": "spin–orbit splittings at the band edges", "method": {"name": "r²SCAN with spin–orbit coupling", "program": "dft", "known_error": "In our tests on 11 semiconductors with no atom heavier than tellurium, r²SCAN's split-off energies were typically 5% under the measured ones (in Carrier and Wei, arXiv:cond-mat/0403409), while its gaps are usually too narrow, and its spin splittings have had only one test against measurement (Sakano et al., arXiv:1205.3005)."}, "notes": ["The bands, and so the gap, were made self-consistent with spin–orbit coupling, with no atom moved.", "The crystal has an inversion, which with time reversal keeps every level twofold, so no band's spins are split."], "caution": "The crystal's structure or ground state is in some doubt; see the notes after the results.", "structure": {"cell": {"a": 5.258, "c": 9.185}, "sites": [["K", "1a", 0, 0, 0], ["K", "4i", 0, 0.5, 0.2921], ["Pd", "1b", 0, 0, 0.5], ["O", "2g", 0, 0, 0.2752], ["I", "1c", 0.5, 0.5, 0]], "relaxed_in": "r²SCAN+rVV10", "starting_structure": "a calculated one from the Alexandria database"}, "values": {"r²SCAN_gap_without_the_coupling_eV": 0.74, "r²SCAN_gap_with_the_coupling_eV": 0.68, "valence_top_at": "Z", "conduction_bottom_at": "X", "valence_spin_splitting_meV": 0, "valence_spin_splitting_coefficient_α_eV_Å": 0, "conduction_spin_splitting_meV": 0, "conduction_spin_splitting_coefficient_α_eV_Å": 0}, "ground_state": {"method": "r²SCAN+rVV10", "program": "dft", "energy_above_hull_meV_per_atom": 47, "magnetic_order": "none"}, "notes_on_the_results": {"notes": ["Without the coupling, neither edge is a threefold level that lies clear of the other bands, so no split-off energy is given.", "The remaining notes are on the crystal's structure and ground state.", "In our tests on compounds of Rh, Ir, Pd, Pt or Au with oxygen or a halogen, so narrow a gap in r²SCAN+rVV10 was typically 45 to 65% narrower than HSE06's, which may itself be too wide."]}, "run_times": {"this_property": ["r²SCAN single point, 2 runs (9 atoms): 5 s (36 k-points) and 6 s (150 k-points) on 4 vCPUs (AMD EPYC).", "r²SCAN single point with band energies, 2 runs (9 atoms, 100 k-points): 6 s (bands at 15 k-points) and 10 s (bands at 68 k-points) on 4 vCPUs (AMD EPYC).", "r²SCAN+SOC single point with band energies (9 atoms, 75 k-points, with a search for the band edges over many further k-points): 6 s on 16 vCPUs (AMD EPYC).", "Together these used 3.4 vCPU-minutes."]}}